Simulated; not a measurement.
{"formula": "C26H16N4O4", "space_group": "P-1", "property": "refractive index and optical absorption", "method": {"name": "r²SCAN+rVV10 by independent particles, moved to HSE06's gap, without excitons, local fields, phonons or spin–orbit coupling", "program": "dft", "known_error": "In our tests on three crystals of molecules or rare-gas atoms the refractive index was 6 to 9% too high, partly because their relaxed cells are denser than the measured ones."}, "notes": ["Local fields, which are strong in a molecule or a molecular ion, would lower the index most along its bonds, and can halve the birefringence, though they hardly changed a carbonate's.", "The onsets rest on HSE06's gap, which is too narrow in such crystals, and leave out excitons, which lower a real edge and so take back much of that error, or reverse it. In our two tests, that gap lay 0.3 and 0.4 eV above the measured edge of absorption.", "Coordinates of k are in the reciprocal axes of the conventional cell."], "caution": "The crystal's structure or ground state is in some doubt; see the notes after the results.", "values": {"refractive_index_at_long_wavelengths": 1.94, "electronic_permittivity": 3.76, "refractive_index_at_589_nm": 2.1, "refractive_index_at_589_nm_by_polarisation": {"at 58° from a": 1.77, "at 45° from a": 2.09, "at 31° from c": 2.39}, "birefringence_at_long_wavelengths": 0.406, "birefringence_at_589_nm": 0.617, "abbe_number": null, "onset_of_direct_absorption_at_1_per_μm_eV": 2.42, "onset_above_band_gap_eV": 0.01, "onset_of_direct_absorption_at_10_per_μm_eV": 2.87, "direct_absorption_at_589_nm_per_μm": 0, "efficiency_of_an_ideal_solar_cell_0.5_μm_thick_by_direct_absorption_percent": 14.0}, "structure": {"cell": {"a": 5.465, "b": 7.217, "c": 12, "alpha": 76.47, "beta": 87.36, "gamma": 88.74}, "sites": [["C", "2i", 0.0213, 0.0572, 0.0392], ["C", "2i", 0.0914, 0.6643, 0.878], ["C", "2i", 0.0911, 0.3234, 0.3914], ["C", "2i", 0.1316, 0.7677, 0.5761], ["C", "2i", 0.1331, 0.7847, 0.9588], ["C", "2i", 0.1648, 0.4098, 0.2684], ["C", "2i", 0.1721, 0.2648, 0.5912], ["C", "2i", 0.1876, 0.8379, 0.46], ["C", "2i", 0.2176, 0.0111, 0.1131], ["C", "2i", 0.2451, 0.3387, 0.4775], ["C", "2i", 0.27, 0.1341, 0.191], ["C", "2i", 0.3236, 0.742, 0.0329], ["C", "2i", 0.3656, 0.8549, 0.1099], ["H", "2i", 0.0656, 0.5438, 0.2389], ["H", "2i", 0.2589, 0.7872, 0.6391], ["H", "2i", 0.2914, 0.275, 0.6596], ["H", "2i", 0.3581, 0.9124, 0.4318], ["H", "2i", 0.361, 0.4372, 0.2597], ["H", "2i", 0.4217, 0.4059, 0.4557], ["H", "2i", 0.4427, 0.6207, 0.0315], ["H", "2i", 0.5169, 0.822, 0.1667], ["O", "2i", 0.2223, 0.527, 0.8718], ["O", "2i", 0.4476, 0.1106, 0.2508], ["N", "2i", 0.0409, 0.8226, 0.3766], ["N", "2i", 0.1099, 0.2884, 0.1908]], "relaxed_in": "r²SCAN+rVV10", "starting_structure": "a measured one from the Crystallography Open Database"}, "ground_state": {"method": "r²SCAN+rVV10", "program": "dft", "energy_above_hull_meV_per_atom": 211, "magnetic_order": "none"}, "notes_on_the_results": {"notes": ["Every transition is moved up by 0.70 eV, which makes the least direct gap 2.42 eV, as in HSE06. That is also its band gap, to within 0.02 eV.", "The transition across r²SCAN+rVV10's least direct gap, at the zone-boundary point k = (0.5, 0.5, 0), is weak: its Kane energy 2|p|²/m is 0.25 eV, as a mean over polarisations. No transition at that point up to 3.0 eV higher has a mean Kane energy of 1 eV.", "Some polarisation reaches 1 per μm at 2.42 eV, and at 3.08 eV all of them do, a spread of 0.66 eV. The first polarisation lies at 35° from c and the last at 46° from b, 84° apart.", "Up to 9 eV, the mean ε₂, smoothed by 0.1 eV, has peaks of 1.8 at 3.0 eV, 2.3 at 4.0 eV, 7.2 at 6.1 eV and 1.7 at 7.4 eV.", "The mean index rises by 0.1621 from 656 to 486 nm, for an Abbe number of 6.8, which doesn't count, since the crystal absorbs at or near those wavelengths.", "Sunlight (AM1.5G) offers 7.3 mA/cm² above the band gap of 2.41 eV, of which a film 500 nm thick on a mirror, with no reflection at its front, absorbs 7.2. With only the radiative loss of a perfect absorber with that gap, a film's efficiency would be 14.0%.", "The remaining notes are on the crystal's structure and ground state.", "Its volume ends 7% smaller than in the measured structure from which it began. The calculation leaves out thermal and zero-point expansion.", "In our tests on crystals of molecules, so narrow a gap in r²SCAN+rVV10 was typically 25 to 40% narrower than HSE06's, which may itself be too narrow."]}, "run_times": {"this_property": ["HSE06 single point with band energies (50 atoms, 24 k-points, bands at 6 k-points): 34 s on 32 vCPUs (AMD EPYC).", "r²SCAN+rVV10 single point with independent-particle optics (50 atoms, 40 k-points, 20-point k-mesh for the optics, 198 bands, k·p interpolation between the k-points): 35 s on 16 vCPUs (AMD EPYC).", "r²SCAN+rVV10 single point with independent-particle optics (50 atoms, 40 k-points, 1 k-point for the optics, 64 empty bands): 24 s on 16 vCPUs (AMD EPYC).", "Together these used 34 vCPU-minutes."]}}